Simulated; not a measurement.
{"formula": "C4H4Al2Br6N2", "space_group": "P2_1/c", "property": "refractive index and optical absorption", "method": {"name": "r²SCAN+rVV10 by independent particles, moved to HSE06's gap, without excitons, local fields, phonons or spin–orbit coupling", "program": "dft", "known_error": "In our tests on three crystals of molecules or rare-gas atoms the refractive index was 6 to 9% too high, partly because their relaxed cells are denser than the measured ones."}, "notes": ["Local fields, which are strong in a molecule or a molecular ion, would lower the index most along its bonds, and can halve the birefringence.", "The onsets rest on HSE06's gap, which is too narrow in such crystals, and leave out excitons, which lower a real edge and so take back much of that error, or reverse it. In our two tests, that gap lay 0.3 and 0.4 eV above the measured edge of absorption.", "The remaining notes are on the crystal's structure and ground state.", "In a crystal of molecules, the gap in r²SCAN+rVV10 was typically 35 to 45% narrower than by G₀W₀ in our tests."], "caution": "Some of these results are doubtful; see the notes after them.", "values": {"refractive_index_at_long_wavelengths": 1.76, "electronic_permittivity": 3.09, "refractive_index_at_589_nm": 1.81, "refractive_index_at_589_nm_by_polarisation": {"perpendicular to the bc plane": 1.74, "along b": 1.83, "along c": 1.85}, "birefringence_at_long_wavelengths": 0.08, "birefringence_at_589_nm": 0.104, "abbe_number": 18, "onset_of_direct_absorption_at_1_per_μm_eV": 3.13, "onset_above_band_gap_eV": 0.09, "onset_of_direct_absorption_at_10_per_μm_eV": 3.5, "direct_absorption_at_589_nm_per_μm": 0, "efficiency_of_an_ideal_solar_cell_0.5_μm_thick_by_direct_absorption_percent": 3.2}, "structure": {"cell": {"a": 7.053, "b": 15.518, "c": 7.467, "beta": 117.78}, "sites": [["Al", "4e", 0.2403, 0.1249, 0.2962], ["C", "4e", 0.0684, 0.0797, 0.5714], ["C", "4e", 0.0379, 0.5297, 0.8506], ["N", "4e", 0.1052, 0.0498, 0.422], ["H", "4e", 0.1245, 0.144, 0.6285], ["H", "4e", 0.0706, 0.5538, 0.7315], ["Br", "4e", 0.0588, 0.6848, 0.4584], ["Br", "4e", 0.4081, 0.0311, 0.1809], ["Br", "4e", 0.4607, 0.2135, 0.5473]], "relaxed_in": "r²SCAN+rVV10", "starting_structure": "a measured one from the Crystallography Open Database"}, "ground_state": {"method": "r²SCAN+rVV10", "program": "dft", "energy_above_hull_meV_per_atom": 149, "magnetic_order": "none"}, "notes_on_the_results": {"notes": ["Every transition is moved up by 0.89 eV, which makes the least direct gap 3.08 eV, as in HSE06. The band gap in HSE06 is 3.04 eV, and without phonons nothing is absorbed between the two.", "The transition across r²SCAN+rVV10's least direct gap, at Γ, is forbidden or nearly so: its Kane energy 2|p|²/m is under 0.01 eV. No transition at that point up to 3.0 eV higher has a mean Kane energy of 1 eV.", "The polarisations' onsets lie close together: their spread, from where one reaches 1 per μm to where all do, is 0.04 eV.", "Up to 10 eV, the mean ε₂, smoothed by 0.1 eV, has 6 peaks, of which the lowest in energy and the most prominent are 0.76 at 3.5 eV, 2.1 at 5.0 eV, 2.5 at 7.4 eV and 5.0 at 8.9 eV.", "Sunlight (AM1.5G) offers 1.7 mA/cm² above the band gap of 3.04 eV, of which a film 500 nm thick on a mirror, with no reflection at its front, absorbs 1.3. With only the radiative loss of a perfect absorber with that gap, a film's efficiency would be 3.2%.", "Spin–orbit coupling, which is left out, narrows the band gap by 0.09 eV, and may move the onsets by as much."]}, "run_times": {"this_property": ["HSE06 single point with band energies (36 atoms, 12 k-points, bands at 8 k-points): 43 s on 32 vCPUs (Intel Xeon).", "r²SCAN+rVV10 single point with independent-particle optics (36 atoms, 24 k-points, 12-point k-mesh for the optics, 216 bands, k·p interpolation between the k-points): 31 s on 16 vCPUs (Intel Xeon).", "r²SCAN+rVV10 single point with independent-particle optics (36 atoms, 24 k-points, 1 k-point for the optics, 57 empty bands): 16 s on 16 vCPUs (AMD EPYC).", "Together these used 35 vCPU-minutes."]}}